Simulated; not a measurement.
{"formula": "Ba2Sr5Sb3O2", "space_group": "I4/mmm", "property": "relaxed structure and formation energy", "method": {"name": "r²SCAN+rVV10", "program": "dft"}, "notes": ["A learned potential took the relaxation's first steps, and DFT finished it. No distortion of lower symmetry was looked for, except any that an order of spins or orbitals brings, so the crystal may be unstable against one.", "The values with spin–orbit coupling rest on a further run, with no atom moved and the spins started along c. All the others leave it out.", "The hull is built from a list of measured and predicted phases of these elements, in the same method. Most of those were relaxed by a learned potential and then loosely by DFT, which in a few left the potential's cell as it was.", "The states at the Fermi level are averaged over about 0.1 eV.", "A label such as Sr1 counts that element's sites, in the structure's order.", "The formation energy is relative to bcc Ba, fcc Sr (ferromagnetic in r²SCAN+rVV10, unlike the real metal; the moments lower that metal by about 8 meV per Sr atom), rhombohedral Sb and O₂ molecules.", "Our list of phases has no other structure of this formula, so none was compared."], "caution": "Some of these results are doubtful; see the notes after them.", "structure": {"cell": {"a": 5.034, "c": 28.568}, "sites": [["Ba", "4e", 0, 0, 0.2032], ["Sr", "2a", 0, 0, 0], ["Sr", "8g", 0, 0.5, 0.094], ["Sb", "2b", 0, 0, 0.5], ["Sb", "4e", 0, 0, 0.3272], ["O", "4e", 0, 0, 0.0862]], "relaxed_in": "r²SCAN+rVV10", "before_relaxation": {"source": "a calculated one from the Alexandria database", "space_group": "I4/mmm", "cell": {"a": 5.091, "c": 28.921}, "sites": [["Ba", "4e", 0, 0, 0.2034], ["Sr", "2a", 0, 0, 0], ["Sr", "8g", 0, 0.5, 0.0938], ["Sb", "2b", 0, 0, 0.5], ["Sb", "4e", 0, 0, 0.3272], ["O", "4e", 0, 0, 0.086]]}}, "values": {"formation_energy_eV_per_atom": -1.858, "energy_above_hull_meV_per_atom": 32, "cohesive_energy_eV_per_atom": 4.21, "band_gap_eV": 0.0, "states_at_fermi_level_per_eV_per_atom": 0.4, "unenhanced_sommerfeld_coefficient_mJ_per_K2_per_mol_of_atoms": 0.95, "density_g_per_cm3": 5.09, "volume_Å3_per_atom": 30.17, "magnetic_order": "ferromagnetic", "kind_of_order_is_decided_in_this_method": false, "net_moment_μB_per_formula_unit": 0.64, "formation_energy_with_spin_orbit_eV_per_atom": -1.858, "band_gap_with_spin_orbit_eV": 0.0, "states_at_fermi_level_with_spin_orbit_per_eV_per_atom": 0.4, "dimensions_of_bonding": 3, "is_polar": false, "nearest_neighbours_Å": {"Sr–O": 2.46, "Ba–O": 3.34, "Sr–Sb": 3.38}, "neighbours": {"Ba": "1 O at 3.34 Å and 5 Sb (1 at 3.54 and 4 at 3.66 Å)", "Sr1": "2 O at 2.46 Å (180° apart) and 4 Sb at 3.56 Å", "Sr2": "2 O at 2.53 Å (170° apart), 4 Sb (2 at 3.38 and 2 at 3.68 Å) and 6 Sr (4 at 3.56 and 2 at 3.68 Å)", "Sb1": "12 Sr (4 at 3.56 and 8 at 3.68 Å) [cuboctahedron]", "Sb2": "4 Sr at 3.38 Å and 5 Ba (1 at 3.54 and 4 at 3.66 Å)", "O": "5 Sr (1 at 2.46 and 4 at 2.53 Å) and 1 Ba at 3.34 Å [OSr₅Ba octahedron, uneven bonds, angles 85 to 95°]"}, "lowest_mixture_of_other_formulas": [{"formula": "Ba2Sr2Sb2O", "space_group": "I4/mmm", "share_of_atoms": 0.575, "formation_energy_eV_per_atom": -1.883, "structure_is_from": "OQMD"}, {"formula": "Sr4Sb2O", "space_group": "I4/mmm", "share_of_atoms": 0.3, "formation_energy_eV_per_atom": -1.845, "structure_is_from": "the Materials Project"}, {"formula": "SrO", "space_group": "Fm-3m", "share_of_atoms": 0.083, "formation_energy_eV_per_atom": -3.043, "structure_is_from": "the Materials Project"}, {"formula": "BaSr17", "space_group": "C2/m", "share_of_atoms": 0.042, "formation_energy_eV_per_atom": -0.011, "structure_is_by_analogy": true}], "energy_above_that_mixture_meV_per_atom": 32}, "notes_on_the_results": {"notes": ["The magnetic order is undecided, since no order with opposed spins was tried. DFT often gives a metal weak moments that the real one lacks, so this one's may not be real."], "on_the_method": {"known_error": "On compounds with a large volume per atom in our tests, it missed measured formation enthalpies by 0.06 eV per atom and volumes by 1.7% on average. Its competing phases and elements may have used any of our builds. Put on one zero, their energies agreed within 0.13 meV per atom in nine of ten, but about one magnetic run in fifty ended in another state."}}, "run_times": {"relaxation_and_ground_state": ["The learned potential PET-MAD, first guess at the structure, which DFT may not use (12 atoms): 15 s on 4 vCPUs (AMD EPYC).", "r²SCAN+rVV10 single point, 2 runs (12 atoms): 10 s (25 k-points, spin-polarised) and 16 s (128 k-points, light settings) on 4 vCPUs (AMD EPYC).", "r²SCAN+rVV10 single point, 4 runs (12 atoms): from 8 s (256 k-points) to 18 s (256 k-points, spin-polarised) on 16 vCPUs (AMD EPYC), summing to 44 s.", "r²SCAN+rVV10 relaxation, 2 runs (12 atoms, 128 k-points): 12 s (5 steps) and 21 s (spin-polarised, 7 steps) on 16 vCPUs (AMD EPYC).", "r²SCAN+rVV10 single point with band energies (12 atoms, 256 k-points, bands at 91 k-points, spin-polarised): 33 s on 16 vCPUs (AMD EPYC).", "r²SCAN+rVV10 single point with density of states (12 atoms, 49 k-points, 392-point k-mesh for the density of states, spin-polarised): 21 s on 16 vCPUs (AMD EPYC).", "r²SCAN+rVV10+SOC single point with density of states (12 atoms, 49 k-points, 392-point k-mesh for the density of states): 44 s on 16 vCPUs (AMD EPYC).", "Together these used 49 vCPU-minutes."]}}